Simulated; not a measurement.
{"formula": "Ca5As4P4", "space_group": "C2/m", "property": "lattice thermal conductivity", "of": {"temperature_K": 600}, "method": {"name": "the phonons' Boltzmann equation with three-phonon, four-phonon and isotope scattering, and wave-like tunnelling between branches, on forces from r²SCAN", "program": "The DFT code, phono3py 4.13 and FourPhonon 1.3, with our own scripts for the force constants", "known_error": "In our test of r²SCAN near 300 K on 7 crystals with such strongly damped phonons, it was typically a factor of 1.4 from the measured value, and mostly too low."}, "notes": ["As and P are ordered here on sites with like surroundings, over which a real sample may mix them at random. The conductivity is the ordered model's. Scattering by disorder is left out, so the disordered alloy's may be several times lower, above all where it mixes unlike masses.", "The conductivity is a mean over directions, for the perfect lattice as it is at 0 K, whether or not that survives to this temperature.", "The force constants were fitted to the forces in 108 randomly displaced supercells, with Born charges found by perturbation theory with r²SCAN.", "The strongest bonds set the cubic forces' share, which says little of a loosely held atom.", "The carriers' medians are weighted by the heat that each mode carries, and that of the free path needn't be the product of the other two. These medians follow whichever modes still carry the heat, so more scattering can raise them.", "Branches are counted from the lowest at each wavevector.", "The phonons' mesh has 630 wavevectors, and a listed mode's share of the heat is that of all its equivalent wavevectors together. The modes nearest Γ also stand for the longer waves that the mesh misses, so their shares, and those of the lowest frequencies, depend on the mesh. The four-phonon rates are sampled at random, so the lifetime and share of a mode that is scattered mostly that way can be far off.", "Tunnelling between branches is in the conductivity, and is left out of the shares of the heat and of the medians.", "An element's sites are numbered in the order in which the structure lists them.", "Wavevectors q are in the reciprocal axes of the conventional cell. After ≡ comes the shortest equivalent one.", "The remaining notes are on the crystal's structure and ground state.", "The gap in r²SCAN is typically 20 to 30% too narrow, by our tests."], "caution": "Some of these results are doubtful; see the notes after them.", "values": {"conductivity_W_per_m_K": 1.6, "conductivity_by_axis_W_per_m_K": {"a": 1.5, "b": 1.6, "c": 1.8}, "isotopically_pure_conductivity_W_per_m_K": 1.6, "conductivity_in_100_nm_grains_W_per_m_K": 1.3, "conductivity_by_axis_within_one_100_nm_grain_W_per_m_K": {"a": 1.3, "b": 1.2, "c": 1.5}, "frequency_below_which_heat_is_carried_in_100_nm_grains_cm-1": {"50%": 87, "90%": 159}, "percent_of_heat_by_the_lowest_three_branches_in_100_nm_grains": 45, "lattice_thermal_diffusivity_mm2_per_s": 0.94, "isochoric_heat_capacity_MJ_per_m3_K": 1.69, "heat_carriers": {"median_free_path_nm": 7.5, "median_speed_km_per_s": 2.7, "median_lifetime_ps": 3.0, "percent_of_heat_capacity_that_carries_half_the_heat": 1.0}, "frequency_below_which_heat_is_carried_cm-1": {"50%": 59, "90%": 146}, "percent_of_heat_by_frequency_cm-1": {"0 to 20": 5, "20 to 40": 31, "40 to 60": 15, "60 to 80": 5, "80 to 100": 11, "100 to 120": 13, "120 to 140": 8, "140 to 160": 4, "160 to 180": 2, "180 to 200": 2, "over 200": 4}, "percent_of_heat_by_branch": {"1": 29, "2": 17, "3": 10, "4": 3, "5": 5, "6": 4, "7 to 39": 32}, "modes_that_carry_the_most_heat": [{"branch": 1, "at": "q = (0, 1/5, 0)", "equivalent_wavevectors": 2, "frequency_cm-1": 16, "speed_km_per_s": 2.9, "lifetime_ps": 110, "percent_of_heat": 5.0}, {"branch": 1, "at": "q = (0, 1/5, 1/7)", "equivalent_wavevectors": 4, "frequency_cm-1": 27, "speed_km_per_s": 3.0, "lifetime_ps": 43, "percent_of_heat": 4.2}, {"branch": 1, "at": "q = (1/9, 1/5, 0)", "equivalent_wavevectors": 4, "frequency_cm-1": 23, "speed_km_per_s": 3.0, "lifetime_ps": 43, "percent_of_heat": 3.7}, {"branch": 1, "at": "q = (1/9, 0, −1/7)", "equivalent_wavevectors": 2, "frequency_cm-1": 20, "speed_km_per_s": 2.8, "lifetime_ps": 60, "percent_of_heat": 3.0}, {"branch": 2, "at": "q = (1/9, 0, −1/7)", "equivalent_wavevectors": 2, "frequency_cm-1": 23, "speed_km_per_s": 3.1, "lifetime_ps": 34, "percent_of_heat": 2.1}, {"branch": 3, "at": "q = (0, 1/5, 0)", "equivalent_wavevectors": 2, "frequency_cm-1": 30, "speed_km_per_s": 5.4, "lifetime_ps": 13, "percent_of_heat": 2.1}, {"branch": 3, "at": "q = (0, 0, 1/7)", "equivalent_wavevectors": 2, "frequency_cm-1": 35, "speed_km_per_s": 5.3, "lifetime_ps": 9.9, "percent_of_heat": 1.8}, {"branch": 3, "at": "q = (1/9, 0, 0)", "equivalent_wavevectors": 2, "frequency_cm-1": 29, "speed_km_per_s": 5.2, "lifetime_ps": 8.1, "percent_of_heat": 1.2}], "heat_capacity_weighted_anharmonic_linewidth_percent_of_frequency": 5.2, "that_linewidth_without_four_phonon_scattering_percent": 2.2, "cubic_forces_at_classical_thermal_displacements_percent_of_harmonic": 26, "four_phonon_percent_of_heat_carrying_phonons_scattering": 23, "tunnelling_percent_of_conductivity": 19}, "structure": {"cell": {"a": 7.038, "b": 12.196, "c": 7.623, "beta": 108.37}, "sites": [["Ca", "2a", 0, 0, 0], ["Ca", "4g", 0, 0.3297, 0], ["Ca", "4h", 0, 0.1619, 0.5], ["As", "8j", 0.2349, 0.3439, 0.7406], ["P", "4i", 0.279, 0, 0.7402], ["P", "4i", 0.454, 0, 0.3394]], "relaxed_in": "r²SCAN", "starting_structure": "a calculated one, made by putting other elements into a structure from the Materials Project or the Crystallography Open Database and relaxing it with the learned potential PET-OMat"}, "ground_state": {"method": "r²SCAN", "program": "dft", "energy_above_hull_meV_per_atom": 0, "magnetic_order": "none"}, "notes_on_the_results": {"notes": ["The conductivity would be 45% higher without four-phonon scattering, and unchanged in the relaxation-time approximation.", "Our own correction for the longest sound waves, which phono3py's mesh samples poorly, gives 10% of the conductivity.", "The grains' walls are taken to scatter every phonon. The conductivity in grains includes 0.30 W/(m K) of tunnelling, which was calculated again with the walls' scattering added to the modes' widths. The values by axis within one grain include tunnelling.", "Tunnelling isn't calculated again for the mean values without four-phonon scattering and with one isotope of each element, but is held at 0.30 W/(m K).", "By the fitted force constants, the lowest optical mode at Γ is 67 cm⁻¹, with 92% of its kinetic energy on Ca (83% on Ca1); and the lowest mode of the waves that double the cell, at the zone-boundary point q = (1, 0, 0) ≡ (0, 1, 0), is 57 cm⁻¹, with 52% of its kinetic energy on Ca (37% on Ca1), 37% on As and 11% on P. A mode can be low because its atoms are heavy, so these shares needn't show which atom is held most loosely.", "At 600 K its phonons are strongly damped. Heat then also shifts their frequencies, which is left out, and can change the value by a third or more.", "A separate calculation of its harmonic spectrum, by frozen waves, found no imaginary mode at its own wavevectors."]}, "run_times": {"this_property": ["Drawing of randomly displaced supercells: 2 s on 4 vCPUs (AMD EPYC).", "r²SCAN single point, 108 runs: from 7 s (39 atoms, 9 k-points) to 39 s (65 atoms, 16 k-points) on 16 vCPUs (AMD EPYC), summing to 26 min.", "r²SCAN single point, 4 runs (39 atoms, 6 k-points): 19 to 21 s each on 4 vCPUs (AMD EPYC), summing to 81 s.", "r²SCAN DFPT permittivity and Born charges with their ground state (13 atoms, 100 k-points, further k-points of its own for the field's response): 66 s on 16 vCPUs (AMD EPYC).", "phono3py and FourPhonon, phonon Boltzmann transport with three-phonon scattering and randomly sampled four-phonon processes, after a fit of force constants to given forces (13 atoms, 630 three-phonon q-points): 9.1 min on 16 vCPUs (AMD EPYC).", "Together these used 9.8 vCPU-hours."]}}